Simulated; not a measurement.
{"material": "Ir(111) on Ga₂O₃(0001) (corundum structure)", "family": "metal films on oxides and halides", "design": {"metal": "Ir(111)", "substrate": "alpha-Ga2O3(0001)"}, "interface": "Ir(111) on Ga₂O₃(0001) (corundum structure)", "metal_structure": "fcc", "model": "A clean film on a clean face, at 0 K. It is strained to a common cell with at least six of its atoms to a layer, and never to a smaller one or a multiple of that, even where the two lattices match, so it usually meets the face at many different sites. The work of adhesion is the work to part them, or twice the metal's surface energy if that is less. The contact angle follows from it by the Young–Dupré equation.", "method": "r²SCAN+rVV10 with PAW at 450 eV, in the DFT code. The learned potential PET-MAD searched for the face's reconstruction and the film's placing, and DFT relaxed the lowest that it found, with the ceramic's lower half held and the film's outer layers rigid. There is no dipole correction. Each material's crystal and surface energy, and an insulator's band edges, were calculated once beforehand, and aren't among this design's timed runs.", "check_against_measurements": {"summary": "The work of adhesion was compared with published wetting, mostly read at second hand (Harding 1970, Ogino 1973, Li 1992, Gladkikh 2015, and others). Nearly all is of liquid drops, whose works were divided by 0.78, the median ratio of the liquids' measured tensions to the calculated surface energies. On 46 pairs, changes were 0.73 J/m² off, against 0.84 for predicting none, but changes of substrate alone were no better than predicting none, and Fe, Co and Ni on silica came out about 1 J/m² too low. So the least change is supported only for a change of metal. A single contact angle, fitted to all pairs, does better, at 0.60. Pairs that reacted in the laboratory were left out, though some are allowed here, such as Ti on MgO. The angle was not scored, and the height and the barrier are unchecked. Three pairs that were found later, on Y₂O₃ and BaTiO₃, were missed by 0.4 to 0.6 J/m², and leave those figures nearly as they are. Only 16 of the listed crystals were compared, so the rest are unchecked, as are films of Sb, Bi and compounds.", "properties": {"work of adhesion": {"bar": "missed, with an error in a change of 0.73 J/m² where at most 0.45 was allowed, and 73% of signs right where 80% were needed", "least_change_taken_as_resolved": "0.8 J/m²"}}, "failed": {"a work of adhesion's change between two substrates": "an error in a change of 0.68 J/m², against a bar of 0.45 and 0.60 for predicting no change"}}, "work_of_adhesion_J_per_m2": 1.31, "work_to_part_J_per_m2": 1.31, "work_to_part_before_sides_relax_J_per_m2": 1.96, "work_to_part_by_PET_MAD_J_per_m2": 0.86, "given_back_as_sides_relax_J_per_m2": {"film": 0.08, "ceramic": 0.57}, "contact_angle_degrees": 123, "metal_surface_energy_J_per_m2": 2.91, "ceramic_surface_energy_mean_of_both_faces_J_per_m2": 1.48, "first_layer_above_highest_ceramic_atom_angstrom": 2.18, "first_layer_to_nearest_ceramic_atom": {"Ir–Ga": {"least_angstrom": 2.4, "mean_angstrom": 2.88, "film_atoms": 13, "film_atoms_near_the_least": 7, "near_means_within_angstrom": 0.35}, "Ir–O": {"least_angstrom": 2.21, "mean_angstrom": 2.86, "film_atoms": 13, "film_atoms_near_the_least": 2, "near_means_within_angstrom": 0.35}}, "in_the_top_angstrom_of_a_cell_of_the_bare_face": "2 Ga and 3 O", "area_angstrom2": 85.7, "film_principal_strains": [0.0177, 0.0177], "angle_as_laid_between_film_shortest_in_plane_bond_and_face_shortest_repeat_degrees": 13.9, "k_mesh": [3, 3, 1], "electron_barrier_with_HSE06_edges_eV": 2.28, "ceramic_HSE06_gap_on_its_mesh_eV": 4.76, "barrier_range_over_the_middle_atoms_eV": 0.47, "barrier_definition": "The bulk's HSE06 conduction edge, lined up on the electrostatic potential at the slab's middle atoms, less the slab's r²SCAN+rVV10 Fermi level. The range is the span of those atoms' line-ups. That span is between single sites of a thin, relaxed slab, and isn't the mean's error. In 173 test designs the innermost atoms alone moved the mean by at most about 0.25 eV.", "bulk_HSE06_and_r2SCAN_edges_seconds_on_16_CPUs": 32, "structure_relaxed_by_PET_MAD": {"cell_angstrom": [[9.949, 0.0, 0.0], [-4.974, 8.616, 0.0], [0.0, 0.0, 27.163]], "elements": ["Ga", "Ga", "Ga", "Ga", "O", "O", "O", "O", "O", "O", "O", "O", "O", "O", "O", "O", "Ga", "Ga", "Ga", "Ga", "Ga", "Ga", "Ga", "Ga", "O", "O", "O", "O", "O", "O", "O", "O", "O", "O", "O", "O", "Ga", "Ga", "Ga", "Ga", "Ga", "Ga", "Ga", "Ga", "O", "O", "O", "O", "O", "O", "O", "O", "O", "O", "O", "O", "Ga", "Ga", "Ga", "Ga", "Ga", "Ga", "Ga", "Ga", "O", "O", "O", "O", "O", "O", "O", "O", "O", "O", "O", "O", "Ga", "Ga", "Ga", "Ga", "Ir", "Ir", "Ir", "Ir", "Ir", "Ir", "Ir", "Ir", "Ir", "Ir", "Ir", "Ir", "Ir", "Ir", "Ir", "Ir", "Ir", "Ir", "Ir", "Ir", "Ir", "Ir", "Ir", "Ir", "Ir", "Ir", "Ir", "Ir", "Ir", "Ir", "Ir", "Ir", "Ir", "Ir", "Ir", "Ir", "Ir", "Ir", "Ir", "Ir", "Ir", "Ir", "Ir", "Ir", "Ir", "Ir", "Ir", "Ir", "Ir", "Ir", "Ir", "Ir"], "positions_angstrom": [[-0.002, 2.869, 5.5], [-2.49, 7.177, 5.5], [4.972, 2.869, 5.5], [2.485, 7.177, 5.5], [4.035, 1.371, 5.609], [1.548, 5.679, 5.609], [9.01, 1.371, 5.609], [6.523, 5.679, 5.609], [1.764, 2.808, 5.609], [-0.723, 7.116, 5.609], [6.739, 2.808, 5.609], [4.252, 7.116, 5.609], [1.656, 0.123, 5.609], [-0.831, 4.431, 5.609], [6.63, 0.123, 5.609], [4.143, 4.431, 5.609], [4.973, 8.614, 6.5], [7.46, 4.306, 6.5], [-0.002, 8.614, 6.5], [2.485, 4.306, 6.5], [2.486, 1.434, 6.855], [-0.002, 5.742, 6.855], [7.46, 1.434, 6.855], [4.973, 5.742, 6.855], [3.435, 0.001, 7.846], [0.948, 4.309, 7.846], [8.409, 0.001, 7.846], [5.922, 4.309, 7.846], [8.228, 2.973, 7.846], [5.741, 7.281, 7.846], [3.254, 2.973, 7.846], [0.767, 7.281, 7.846], [0.77, 1.33, 7.846], [-1.717, 5.638, 7.846], [5.744, 1.33, 7.846], [3.257, 5.638, 7.846], [-0.0, 2.872, 8.686], [-2.487, 7.18, 8.686], [4.974, 2.872, 8.686], [2.487, 7.18, 8.686], [-0.011, -0.013, 9.277], [-2.468, 4.308, 9.236], [4.991, -0.004, 9.277], [2.468, 4.314, 9.276], [1.51, 2.86, 10.085], [-0.937, 7.171, 10.087], [6.482, 2.892, 10.073], [4.016, 7.168, 10.277], [-0.757, 4.19, 10.078], [-3.264, 8.483, 10.101], [4.184, 4.24, 10.124], [1.768, 8.504, 10.172], [-0.811, 1.498, 10.124], [-3.236, 5.856, 10.068], [4.215, 1.552, 10.09], [1.756, 5.862, 10.19], [2.475, 1.427, 11.031], [-0.0, 5.754, 11.093], [7.412, 1.492, 11.019], [5.063, 5.718, 11.009], [-0.042, 2.862, 11.425], [-2.467, 7.169, 11.436], [4.954, 2.868, 11.442], [2.501, 7.163, 11.612], [0.928, 1.488, 12.271], [-1.568, 5.777, 12.282], [5.938, 1.504, 12.346], [3.174, 5.784, 12.846], [3.196, 0.066, 12.293], [0.641, 4.365, 12.348], [8.272, -0.088, 12.772], [5.655, 4.374, 12.299], [3.291, 2.73, 12.269], [0.782, 7.126, 12.369], [8.248, 2.723, 12.29], [5.811, 6.966, 12.376], [5.142, 8.585, 12.872], [7.435, 4.298, 12.79], [-0.051, 8.678, 12.86], [2.354, 4.136, 12.892], [4.34, 11.093, 15.135], [7.028, 11.701, 15.18], [5.115, 13.694, 15.114], [3.216, 15.681, 15.145], [6.295, 9.09, 15.156], [9.755, 12.396, 15.135], [7.849, 14.417, 14.987], [5.874, 16.354, 15.115], [8.931, 9.748, 15.156], [2.455, 13.058, 15.22], [10.537, 15.046, 15.091], [13.464, 8.449, 14.964], [11.607, 10.434, 15.109], [4.719, 9.505, 17.26], [7.427, 10.182, 17.362], [5.513, 12.16, 17.298], [3.63, 14.17, 17.311], [1.676, 16.162, 17.29], [10.091, 10.847, 17.296], [8.196, 12.854, 17.265], [6.32, 14.788, 17.266], [9.348, 8.187, 17.288], [12.767, 11.482, 17.305], [10.845, 13.524, 17.308], [8.942, 15.507, 17.226], [12.006, 8.837, 17.265], [5.125, 7.973, 19.449], [7.804, 8.636, 19.449], [5.891, 10.624, 19.449], [3.977, 12.613, 19.449], [2.064, 14.601, 19.449], [10.482, 9.299, 19.449], [8.569, 11.287, 19.449], [6.656, 13.276, 19.449], [4.743, 15.264, 19.449], [13.161, 9.962, 19.449], [11.248, 11.95, 19.449], [9.335, 13.938, 19.449], [7.421, 15.926, 19.449], [4.36, 11.066, 21.663], [7.039, 11.729, 21.663], [5.125, 13.717, 21.663], [3.212, 15.706, 21.663], [6.273, 9.078, 21.663], [9.717, 12.392, 21.663], [7.804, 14.38, 21.663], [5.891, 16.368, 21.663], [8.952, 9.741, 21.663], [2.447, 13.055, 21.663], [10.482, 15.043, 21.663], [13.544, 8.415, 21.663], [11.63, 10.404, 21.663]]}, "structure_relaxed_by_DFT": {"cell_angstrom": [[9.949, 0.0, 0.0], [-4.974, 8.616, 0.0], [0.0, 0.0, 27.163]], "elements": ["Ga", "Ga", "Ga", "Ga", "O", "O", "O", "O", "O", "O", "O", "O", "O", "O", "O", "O", "Ga", "Ga", "Ga", "Ga", "Ga", "Ga", "Ga", "Ga", "O", "O", "O", "O", "O", "O", "O", "O", "O", "O", "O", "O", "Ga", "Ga", "Ga", "Ga", "Ga", "Ga", "Ga", "Ga", "O", "O", "O", "O", "O", "O", "O", "O", "O", "O", "O", "O", "Ga", "Ga", "Ga", "Ga", "Ga", "Ga", "Ga", "Ga", "O", "O", "O", "O", "O", "O", "O", "O", "O", "O", "O", "O", "Ga", "Ga", "Ga", "Ga", "Ir", "Ir", "Ir", "Ir", "Ir", "Ir", "Ir", "Ir", "Ir", "Ir", "Ir", "Ir", "Ir", "Ir", "Ir", "Ir", "Ir", "Ir", "Ir", "Ir", "Ir", "Ir", "Ir", "Ir", "Ir", "Ir", "Ir", "Ir", "Ir", "Ir", "Ir", "Ir", "Ir", "Ir", "Ir", "Ir", "Ir", "Ir", "Ir", "Ir", "Ir", "Ir", "Ir", "Ir", "Ir", "Ir", "Ir", "Ir", "Ir", "Ir", "Ir", "Ir"], "positions_angstrom": [[-0.002, 2.869, 5.5], [-2.49, 7.177, 5.5], [4.972, 2.869, 5.5], [2.485, 7.177, 5.5], [4.035, 1.371, 5.609], [1.548, 5.679, 5.609], [9.01, 1.371, 5.609], [6.523, 5.679, 5.609], [1.764, 2.808, 5.609], [-0.723, 7.116, 5.609], [6.739, 2.808, 5.609], [4.252, 7.116, 5.609], [1.656, 0.123, 5.609], [-0.831, 4.431, 5.609], [6.63, 0.123, 5.609], [4.143, 4.431, 5.609], [4.973, 8.614, 6.5], [7.46, 4.306, 6.5], [-0.002, 8.614, 6.5], [2.485, 4.306, 6.5], [2.486, 1.434, 6.855], [-0.002, 5.742, 6.855], [7.46, 1.434, 6.855], [4.973, 5.742, 6.855], [3.435, 0.001, 7.846], [0.948, 4.309, 7.846], [8.409, 0.001, 7.846], [5.922, 4.309, 7.846], [8.228, 2.973, 7.846], [5.741, 7.281, 7.846], [3.254, 2.973, 7.846], [0.767, 7.281, 7.846], [0.77, 1.33, 7.846], [-1.717, 5.638, 7.846], [5.744, 1.33, 7.846], [3.257, 5.638, 7.846], [0.0, 2.872, 8.686], [-2.487, 7.18, 8.686], [4.974, 2.872, 8.686], [2.487, 7.18, 8.686], [-0.014, -0.012, 9.276], [-2.472, 4.309, 9.244], [4.995, -0.004, 9.277], [2.469, 4.321, 9.274], [1.508, 2.869, 10.06], [-0.937, 7.17, 10.067], [6.492, 2.885, 10.074], [4.012, 7.168, 10.235], [-0.756, 4.202, 10.068], [-3.264, 8.481, 10.076], [4.19, 4.248, 10.096], [1.766, 8.512, 10.161], [-0.814, 1.511, 10.094], [-3.252, 5.856, 10.066], [4.221, 1.555, 10.068], [1.745, 5.872, 10.173], [2.475, 1.431, 11.008], [-0.006, 5.767, 11.081], [7.43, 1.48, 11.038], [5.038, 5.726, 11.019], [-0.03, 2.878, 11.404], [-2.482, 7.173, 11.417], [4.958, 2.873, 11.415], [2.493, 7.176, 11.586], [0.924, 1.483, 12.205], [-1.569, 5.794, 12.259], [5.947, 1.526, 12.351], [3.205, 5.796, 12.749], [3.197, 0.077, 12.232], [0.644, 4.388, 12.334], [8.263, -0.051, 12.684], [5.648, 4.375, 12.284], [3.284, 2.743, 12.208], [0.78, 7.156, 12.365], [8.27, 2.73, 12.278], [5.8, 6.971, 12.375], [5.132, 8.606, 12.857], [7.436, 4.303, 12.753], [-0.072, 8.708, 12.851], [2.371, 4.154, 12.86], [4.342, 11.079, 15.046], [7.026, 11.68, 15.099], [5.106, 13.677, 15.028], [3.209, 15.678, 15.052], [6.305, 9.096, 15.076], [9.738, 12.39, 15.044], [7.858, 14.407, 14.939], [5.868, 16.315, 15.022], [8.911, 9.743, 15.074], [2.445, 13.05, 15.151], [10.538, 15.041, 14.997], [13.458, 8.442, 14.933], [11.595, 10.422, 15.01], [4.714, 9.508, 17.17], [7.424, 10.172, 17.273], [5.495, 12.158, 17.206], [3.637, 14.163, 17.215], [1.676, 16.148, 17.198], [10.091, 10.849, 17.2], [8.193, 12.845, 17.177], [6.302, 14.788, 17.171], [9.344, 8.179, 17.186], [12.758, 11.459, 17.206], [10.828, 13.528, 17.21], [8.951, 15.501, 17.136], [11.996, 8.844, 17.172], [5.122, 7.968, 19.348], [7.8, 8.63, 19.348], [5.887, 10.619, 19.348], [3.974, 12.607, 19.348], [2.06, 14.595, 19.348], [10.479, 9.293, 19.348], [8.565, 11.281, 19.348], [6.652, 13.27, 19.348], [4.739, 15.258, 19.348], [13.157, 9.956, 19.348], [11.244, 11.944, 19.348], [9.331, 13.932, 19.348], [7.417, 15.921, 19.348], [4.356, 11.06, 21.561], [7.035, 11.723, 21.561], [5.122, 13.712, 21.561], [3.208, 15.7, 21.561], [6.269, 9.072, 21.561], [9.713, 12.386, 21.561], [7.8, 14.374, 21.561], [5.887, 16.363, 21.561], [8.948, 9.735, 21.561], [2.443, 13.049, 21.561], [10.479, 15.037, 21.561], [13.54, 8.409, 21.561], [11.626, 10.398, 21.561]]}, "notes_on_the_results": {"warnings": ["The ceramic's top, from which the height is taken, is at its highest Ga, and 0.42 Å above the bare face's. Of the atoms in its outer 1 Å, 5 of 8 Ga have risen by 0.13 to 0.42 Å, 2 of 12 O have risen by 0.35 to 0.41 Å and 3 of 12 O have sunk by 0.11 to 0.13 Å. The rest have kept their heights within 0.1 Å."]}, "run_times": ["search of a film's placings with PET-MAD (132 atoms): 111 s on 16 vCPUs (AMD EPYC).", "r²SCAN+rVV10 relaxation of a slab, 5 runs (52 to 132 atoms): 23 to 343 s each on 16 vCPUs (AMD EPYC).", "r²SCAN+rVV10 levels of a slab (132 atoms): 119 s on 16 vCPUs (AMD EPYC)."]}